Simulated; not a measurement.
{"formula": "Tl2Ag2PuSe4", "space_group": "C2/m", "property": "electric field gradients and quadrupole couplings", "method": {"name": "r²SCAN+rVV10", "program": "dft", "known_error": "In our tests on 74 crystals, none a known magnet or with a U, 83 quadrupole couplings lay typically 10% from the measured ones, but small ones can be far off, and in four salts with nearly degenerate d orbitals Fe's Mössbauer splittings were mostly 1.6 to 3 times too large."}, "notes": ["The gradients are for atoms at rest. Vzz is the tensor's principal value of largest size. A site's number counts its element's sites in the structure's order.", "Spin–orbit coupling is left out, which can move the gradients at and beside Tl and Pu. In our tests it moved some heavy elements' by next to nothing, and Bi's in Bi₂Se₃ by over half.", "We haven't compared a gradient at Tl with measurement, so the known error doesn't cover it.", "The gradients are those of the magnetic state, whose order, uneven filling of the orbitals or slight distortion can give a site a gradient or an asymmetry that the structure's symmetry forbids. Where it makes a site's atoms differ, the largest is given.", "The remaining notes are on the crystal's structure and ground state.", "A partly filled 5f shell has several states in r²SCAN, and a calculation can end in one that is up to 0.1 eV per atom above the lowest, with another gap and another ranking of the magnetic orders.", "r²SCAN puts the filled 5f levels of plutonium too high and the empty ones too low, so the real gap may be much wider than r²SCAN's.", "The ground state's band edges weren't searched for again with spin–orbit coupling, so its gap with that may be too wide. The ground state's two gaps alone don't show whether spin–orbit coupling has inverted the bands.", "With spin–orbit coupling a gap in r²SCAN+rVV10 is usually too narrow, unless the bands are inverted, so it needn't be nearer the real one than the gap without.", "r²SCAN+rVV10 can choose the wrong magnetic order, or give one to a crystal that really has none."], "caution": "Some of these results are doubtful; see the notes after them.", "structure": {"cell": {"a": 15.292, "b": 4.209, "c": 7.825, "beta": 111.23}, "sites": [["Tl", "4i", 0.1348, 0, 0.5733], ["Ag", "4i", 0.3182, 0, 0.0184], ["Pu", "2a", 0, 0, 0], ["Se", "4i", 0.1966, 0, 0.2061], ["Se", "4i", 0.4928, 0, 0.243]], "relaxed_in": "r²SCAN+rVV10", "starting_structure": "a calculated one from the Alexandria database"}, "values": {"sites": {"Tl": {"Vzz_1e21_V_per_m2": -3.65, "asymmetry": 0.01}, "Ag": {"Vzz_1e21_V_per_m2": 0.66, "asymmetry": 0.61, "Vzz_axis": "along c"}, "Pu": {"Vzz_1e21_V_per_m2": null}, "Se1": {"Vzz_1e21_V_per_m2": -8.21, "asymmetry": 0.87}, "Se2": {"Vzz_1e21_V_per_m2": 8.2, "asymmetry": 0.28}}}, "ground_state": {"method": "r²SCAN+rVV10", "program": "dft", "energy_above_hull_meV_per_atom": 0, "magnetic_order": "antiferromagnetic"}, "notes_on_the_results": {"notes": ["In 10²¹ V/m², Vzz comes out as +16.5 (asymmetry 0.82) at Pu. That isn't given as a value, since the f shell may be partly filled, and this calculation can't be relied on for which of its orbitals are filled.", "By Löwdin's projections, Ag's d orbitals hold 9.84 electrons, and dxy + dx²−y² − (dxz + dyz)/2 − dz² is −0.01, with z along the axis of Vzz. These counts move charge from anions to cations, so they compare only between sites with like neighbours, and to about 0.03 electron. A positive imbalance makes Vzz more positive, but uneven p orbitals, which aren't counted, often outweigh it.", "Where the asymmetry is near 1, Vzz's sign and axis say little.", "The remaining notes are on the crystal's structure and ground state.", "The ground state's moments on plutonium are the spins alone, without the orbital moments that spin–orbit coupling brings. The real moments on plutonium, and their order, may be quite different, or they may vanish.", "Against the structure on which the magnetic orders were first compared, the lowest one's relaxation strains the crystal by up to 1.9% and shifts atoms by up to 0.05 Å."]}, "run_times": {"this_property": ["r²SCAN+rVV10 single point with electric field gradients (18 atoms, 96 k-points, spin-polarised): 3.7 min on 16 vCPUs (AMD EPYC).", "r²SCAN+rVV10 single point (18 atoms, 96 k-points, spin-polarised): 2.1 min on 16 vCPUs (AMD EPYC).", "Together these used 93 vCPU-minutes."]}}